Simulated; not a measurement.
{"formula": "CaWO4", "space_group": "I4_1/amd", "property": "surface energy and band edges", "of": {"face": "(1 0 0)", "termination": "O, with CaWO2 at 1.40 Å beneath it as cut"}, "method": {"name": "r²SCAN on a slab, with HSE06 for the band edges that are marked so", "program": "dft", "known_error": "In our tests on ten faces, ionisation energies were on average 0.4 eV off in HSE06 and 0.8 in r²SCAN, and up to 1.1 and 1.7 too low (MgO), and seven faces' affinities 0.3 and 0.4 eV off on average, and up to 0.9 and 1.2; the surface energy is untested."}, "notes": ["The band edges are the crystal's own, and leave out the face's states in the gap.", "The cut breaks 8.2 Ca–O (2.35 Å) bonds per nm², for the two new faces together.", "The slab is bare and stoichiometric. A learned potential (PET-OMat) chose its cut and starting positions, from which r²SCAN relaxed it, with its middle held. A reconstruction may have been missed.", "The values leave out spin–orbit coupling.", "The remaining notes are on the crystal's structure and ground state.", "In a wide-gap oxide of Ti, V, Nb, Ta, Mo or W, the gap in r²SCAN is typically 0 to 15% below the measured edge of absorption, by our tests."], "caution": "The crystal's structure or ground state is in some doubt; see the notes after the results.", "values": {"surface_energy_J_per_m2": 0.42, "ionisation_energy_eV": 8.19, "electron_affinity_eV": 3.27, "ionisation_energy_hse06_eV": 8.95, "electron_affinity_hse06_eV": 2.93, "gap_at_face_eV": 4.62, "filled_surface_states_above_valence_top_eV": 0.3, "tensile_surface_stress_averaged_over_directions_N_per_m": 0.8, "outer_atoms_move_out_from_slab_middle_A": {"O": -0.08}}, "structure": {"origin_choice": 2, "cell": {"a": 7.367, "c": 6.648}, "sites": [["Ca", "4a", 0, 0.75, 0.125], ["W", "4b", 0, 0.25, 0.375], ["O", "16h", 0, 0.06, 0.2103]], "relaxed_in": "r²SCAN", "starting_structure": "a guess, made by putting other elements into a known structure and scaling its cell", "slab": {"atoms": 60, "thickness_A": 18.4, "surface_cell": {"a": 6.65, "b": 7.37, "gamma": 90.0}}}, "ground_state": {"method": "r²SCAN", "program": "dft", "energy_above_hull_meV_per_atom": 55, "magnetic_order": "none"}, "notes_on_the_results": {"notes": ["The remaining notes are on the crystal's structure and ground state.", "The crystal lies 55 meV per atom above another structure of this formula, a measured one (COD 9009627) in space group I4_1/a."]}, "run_times": {"this_property": ["The learned potential PET-OMat, first guess at the structure, which DFT may not use (12 atoms): 10 s on 4 vCPUs (AMD EPYC).", "The learned potential PET-OMat, screening and relaxations of candidate slabs, 3 runs (at most 128 atoms): from 1.8 min (1 face) to 9.8 min (13 faces) on 16 vCPUs (AMD EPYC), summing to 14 min.", "r²SCAN relaxation in a fixed cell, 6 runs (9 k-points, cell with vacuum): from 11 s (24 atoms, 6 steps) to 24 s (60 atoms, 6 steps) on 16 vCPUs (AMD EPYC), summing to 96 s.", "r²SCAN single point, 8 runs: from 9 s (12 atoms, 80 k-points) to 46 s (36 atoms, 12 k-points, cell with vacuum) on 4 vCPUs, summing to 3.0 min.", "r²SCAN single point, 4 runs (cell with vacuum): from 13 s to 28 s (both of those: 36 atoms, 16 k-points) on 16 vCPUs, summing to 82 s.", "r²SCAN single point with band energies, 3 runs (cell with vacuum): from 28 s (36 atoms, 16 k-points, bands at 20 k-points) to 43 s (60 atoms, 12 k-points, bands at 16 k-points) on 16 vCPUs (AMD EPYC), summing to 1.7 min.", "r²SCAN single point with band energies, 2 runs (12 atoms, bands at 1 k-point): 7 s (3×3×3 k-mesh) and 8 s (45 k-points) on 4 vCPUs (Intel Xeon).", "HSE06 single point (12 atoms, 3×3×3 k-mesh): 7 s on 16 vCPUs (AMD EPYC).", "HSE06 single point, 3 runs (4 k-points, cell with vacuum): from 19 s (24 atoms) to 29 s (36 atoms) on 16 vCPUs (AMD EPYC), summing to 70 s.", "Together these used 5.6 vCPU-hours.", "These runs were for 3 cuts of its faces together."]}}